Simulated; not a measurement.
{"property": "capture of carriers at a defect's level", "host": "β-Ga₂O₃", "formula": "Ga2O3", "space_group": "C2/m", "defect": "Ca on a site of Ga next to Mg on a site of Ga", "symbol": "Ca_Ga–Mg_Ga", "level": "(+1/0)", "lies_on": "site 1 of Ga's 2 kinds (4 O at a mean 1.84 Å in the crystal) and site 2 of Ga's 2 kinds (6 O at a mean 2.00 Å in the crystal)", "series": ["Capture at the levels of Ca_Ga–Mg_Ga in β-Ga₂O₃", "Capture at the (+1/0) level of Ca_Ga in β-Ga₂O₃, alone and with a neighbouring defect", "Capture at the (+1/0) level of Mg_Ga in β-Ga₂O₃, alone and with a neighbouring defect"], "method": "Every value is calculated by DFT, and not measured, in our plane-wave PAW DFT code. Each is under its method's name: the screened hybrid HSE06; DD-r²SCAN, which is r²SCAN with a share of 1/ε∞ = 0.265 of unscreened exact exchange; the middle-range hybrid HISS; or plain r²SCAN, whose gap is too narrow. The cell has 170 sites, on r²SCAN's lattice, with one mean-value k-point and smooth cutoffs centred on 510 eV (HSE06 and HISS) and 540 eV (DD-r²SCAN and r²SCAN). Each charge's start came from a search of many sites, shapes and spins in r²SCAN and HSE06, on an earlier build. HSE06 relaxed those starts. To find two states that a downhill path joins, one charge's structure is then given the other charge and relaxed. Each method relaxed both states at those spins, and followed each along the line through the minima, with closed shells kept unpolarised. Lower electronic states were searched for at both minima's structures, and not at the other points. The points take a looser SCF tolerance than the default, which moved a test's energy by under 0.2 meV. Where the carrier leaves its orbital on the defect, the difference of the two curves is extended as a straight line. Levels have Kumagai and Oba's correction (Phys. Rev. B 89, 195205), and count from that method's own band edges. The ions beyond the cell are added, as a second vibration that a point charge displaces, to the relaxation energies, Huang–Rhys factors, light, barriers and cross-sections. Cross-sections follow Alkauskas, Yan and Van de Walle (Phys. Rev. B 90, 075202), on each method's anharmonic curves. All take HSE06's electron–phonon coupling with the bands within 26 meV of the edge, uncorrected for the cell's charge, and a point charge's Sommerfeld factor at HSE06's harmonic mean mass. That analysis is by our own code. There is no spin–orbit coupling, dispersion term, vibrational entropy or narrowing of the gap by vibrations.", "lab_check": {"result": "This kind missed most of the marks that were set before it was compared with measurements. Only its levels passed. The figures are HSE06's, mostly for Si, Ge and GaN, and no gate oxide or silicon nitride was checked.", "levels": "Passed in HSE06 and DD-r²SCAN, and missed in the other two. 55 of 57 were found, and missed by 0.13 eV on average (10% of the gap), and by up to 0.67. DD-r²SCAN's missed by 0.13, HISS's by 0.18 and r²SCAN's by 0.28. Differences within a host missed by 0.14 eV, which is 90% of their mean size, though those over 0.2 eV had the right sign in 93% of pairs. The only three in oxides (Ga₂O₃ and ZnO) were all about 0.4 eV too shallow (34 to 71% of their depth). HSE06's gaps of GaN and AlN are 8% too narrow, and the other hybrids' 5 to 16% too wide. Oxides' gaps may be further off.", "relaxation_energies": "Missed. 20 were too large by 0.17 eV on average (53% of the measured mean), as an offset and not a factor, and the other hybrids' were larger still. In GaN about 0.07 eV of that comes from how the measured ones are defined. Changes within a host were good to 28%, and those over 0.1 eV had the right sign in 96% of pairs. Ten phonon energies were 37% too low, largely as they leave out the ions beyond the cell.", "light": "Missed. All 16 energies were too low, by 0.45 eV on average (17%; DD-r²SCAN's missed by 12% and HISS's by 11%) and by up to 1.3 in ZnO, though changes over 0.2 eV within a host all had the right sign. Ten widths in GaN were within 11% on average, but their order was unreliable.", "cross_sections": "Missed badly. 30 of 44 got a value. The 16 that release under three times their relaxation energy were off by a median factor of 10, and by up to 10⁵. The other 14 were off by a median factor of about 6,000, and by up to 10¹⁰ or more, nearly all too low, as were all 7 at attractive centres.", "barriers": "Missed. The cross-sections' own had a value for only 11, which missed by 0.02 eV on average, or as much as their size. Of the 16 classical barriers on the curves, 8 were under 0.1 eV, and the rest were 0.12 to 2.3 eV. So a high barrier or a small cross-section here doesn't show that the real capture is slow."}, "known_error": "A random sample, of 69 levels of 25 defects, was repeated in HSE06 in a cell about twice as large, at one k-point. In gaps over 2 eV the levels moved by 0.3% of the gap on average, the relaxation energies by 1.5% of their mean and the barriers by 5% of theirs. In narrower gaps those were 1.3%, 7% and 27%, the last mostly in a few cases. Cross-sections typically moved under twofold, but at worst by over 10⁵ (in Ge). By the later, fuller set of those repeats, about one in nine distances between the minima, and one in seven Huang–Rhys factors, moved by 10% or more. Searching 26 crossings in all coordinates changed their barriers by about 20% of their mean, and lowered 5 by over 0.1 eV. In a small cell, VASP's HSE06 repeated 172 sums of the two relaxation energies to 0.3% of their mean in the wider gaps, and to 0.5% in the narrower. In one more it ended in another electronic state, and was 55% higher. A barrier that rests on an extended curve is rough. Searching 61 defects again, with three times the random moves, found a lower state at 7 of their 183 stable charges (4%).", "definitions": "Q is the mass-weighted distance along the straight line from the higher charge's minimum (x = 0) to the lower's (x = 1). A charge's relaxation energy is its energy at the other's structure above its own minimum. Its phonon energy is from the cell's curvature along Q about that minimum, and its Huang–Rhys factor counts the phonons in its relaxation. A barrier on the curves is the least classical energy at which the two states meet, with the carrier at its band's edge. Tunnelling or a crossing off the line can make a real activation energy far lower, and a repulsive centre's field adds to it. Marcus's is (released − λ)²/4λ, for the mean relaxation energy λ, where the two are within twofold. A capture is inverted if it releases more than the final charge's relaxation energy. Light's energies are vertical ones, between the level and that band's edge. They're given where they lie in the gap and both charges keep the carrier on the defect, and don't show that it glows. A width is at half height, for a Gaussian. It takes one vibration along the line for all those in the cell, and so is narrower than they would give wherever soft and stiff ones both take part. A cross-section is for direct capture by many phonons alone, into one final structure, and is the coefficient over √(3kT/m), with the density-of-states mass. It leaves out capture through excited or hydrogen-like states, other vibrations, Auger capture and light, so a real one can be far larger. The carrier is taken to be in its band, though many oxides trap holes by themselves. A host's atom between the sites, with an empty site beside it, has sometimes just swung aside by about 1 Å, with its bonds whole. A small v is a vacancy.", "notes_with_values_in_HSE06_unless_they_name_another_method": ["In this host HSE06 traps a hole with no defect, about 0.24 eV from its band's edge. So a defect binds one only by as much as its level is deeper than that.", "Some of these results are doubtful; see the notes after them."], "band_gap_eV": {"HSE06": 4.21, "DD-r²SCAN": 5.54, "HISS": 5.39, "r²SCAN": 3.02}, "level_above_valence_band_eV": {"HSE06": 0.67, "DD-r²SCAN": 1.44, "HISS": 1.25, "r²SCAN": 0.01}, "distance_between_the_minima_u½Å": {"HSE06": 2.58, "DD-r²SCAN": 2.76, "HISS": 2.86, "r²SCAN": 1.84}, "longest_move_of_an_atom_Å": {"HSE06": 0.25, "DD-r²SCAN": 0.21, "HISS": 0.2, "r²SCAN": 0.17}, "part_of_each_relaxation_energy_from_ions_beyond_the_cell_eV": 0.3, "states": [{"charge": 1, "net_spin_μB": 1, "structure_in_HSE06": "One Mg lies on a 4-fold site of Ga, with 4 O at 1.87 to 2.09 Å. One Ca lies on a 6-fold site of Ga, with 6 O at 2.17 to 2.32 Å. Those two atoms are 3.59 Å apart. Of the host's other atoms, these have drawn together: O–O from 2.81 to 1.46 Å.", "relaxation_is_a_rough_one_from_an_extended_curve_in": "HSE06 and r²SCAN", "relaxation_energy_eV": {"HSE06": 1.04, "DD-r²SCAN": 1.27, "HISS": 1.38, "r²SCAN": 0.53}, "phonon_energy_meV": {"HSE06": 33, "DD-r²SCAN": 33, "HISS": 33, "r²SCAN": 23}, "Huang_Rhys_factor": {"HSE06": 26.0, "DD-r²SCAN": 33.0, "HISS": 36.0, "r²SCAN": 14.0}}, {"charge": 0, "net_spin_μB": 0, "structure_in_HSE06": "One Mg lies on a 4-fold site of Ga, with 4 O at 1.89 to 2.11 Å. One Ca lies on a 6-fold site of Ga, with 6 O at 2.17 to 2.33 Å. Those two atoms are 3.54 Å apart. Of the host's other atoms, these have drawn together: O–O from 2.81 to 1.46 Å.", "relaxation_energy_eV": {"HSE06": 1.44, "DD-r²SCAN": 1.55, "HISS": 1.61, "r²SCAN": 0.88}, "phonon_energy_meV": {"HSE06": 39, "DD-r²SCAN": 39, "HISS": 40, "r²SCAN": 38}, "Huang_Rhys_factor": {"HSE06": 33.0, "DD-r²SCAN": 35.0, "HISS": 37.0, "r²SCAN": 19.0}}], "electron_capture": {"reaction": "Ca_Ga–Mg_Ga(+1) + e⁻ → Ca_Ga–Mg_Ga(0)", "centre": "attractive", "energy_released_eV": {"HSE06": 3.53, "DD-r²SCAN": 4.1, "HISS": 4.14, "r²SCAN": 3.02}, "Marcus's_barrier_eV": {"HSE06": 1.06, "DD-r²SCAN": 1.29, "HISS": 1.17, "r²SCAN": 1.9}, "emitted_light_eV": {"HSE06": 2.09, "DD-r²SCAN": 2.56, "HISS": 2.53, "r²SCAN": 2.14}, "its_width_at_0_K_eV": {"HSE06": 0.63, "DD-r²SCAN": 0.62, "HISS": 0.63, "r²SCAN": 0.58}, "absorbed_light_that_frees_the_carrier_eV": {"DD-r²SCAN": 5.37}, "doubts_on_the_cross_section": "An attractive centre often captures much faster through its hydrogen-like states.", "direct_multiphonon_cross_section_at_300_K_cm²": {"HSE06": 1.5e-22, "DD-r²SCAN": "under 1e-24", "HISS": "under 1e-24", "r²SCAN": 3.4e-23}, "in_HSE06": {"coupling_eV_per_u½Å": 0.0094, "coupling_taken_at": "Ca_Ga–Mg_Ga(+1)", "Sommerfeld_factor_at_300_K": 7.7, "coefficient_at_300_K_cm³_per_s": 3.4e-15, "cross_section_cm²": {"150 K": 6e-24, "450 K": 2.7e-21}, "its_activation_energy_near_300_K_eV": 0.17}}, "hole_capture": {"reaction": "Ca_Ga–Mg_Ga(0) + h⁺ → Ca_Ga–Mg_Ga(+1)", "centre": "neutral", "energy_released_eV": {"HSE06": 0.67, "DD-r²SCAN": 1.44, "HISS": 1.25, "r²SCAN": 0.01}, "barrier_rests_on_an_extended_curve_in": "HSE06, DD-r²SCAN and r²SCAN", "barrier_on_the_curves_eV": {"HSE06": 0.04, "DD-r²SCAN": 0.0, "HISS": 0.0}, "Marcus's_barrier_eV": {"HSE06": 0.06, "DD-r²SCAN": 0.0, "HISS": 0.01, "r²SCAN": 0.17}, "emitted_light_eV": {"DD-r²SCAN": 0.17}, "absorbed_light_that_frees_the_carrier_eV": {"HSE06": 2.11, "DD-r²SCAN": 2.98, "HISS": 2.86, "r²SCAN": 0.88}, "doubts_on_the_cross_section": "A value over 1.1e-14 cm² passes what s-wave scattering allows at 300 K, so it only shows that the capture is very fast.", "direct_multiphonon_cross_section_at_300_K_cm²": {"HSE06": 8.9e-15, "DD-r²SCAN": 3.6e-14, "HISS": 3.6e-14, "r²SCAN": 1.2e-16}, "its_range_among_the_hybrids_in_decades": 0.6, "in_HSE06": {"coupling_eV_per_u½Å": 0.035, "coupling_taken_at": "Ca_Ga–Mg_Ga(+1)", "Sommerfeld_factor_at_300_K": 1.0, "coefficient_at_300_K_cm³_per_s": 5.4e-08, "cross_section_cm²": {"150 K": 1e-14, "450 K": 8.3e-15}, "its_activation_energy_near_300_K_eV": 0.0}}, "agreement_between_methods": {"the_level_lies": {"in the gap's lower half": "HSE06, DD-r²SCAN, HISS and r²SCAN"}, "the_lower_barrier_on_the_curves_is": {"the hole's": "HSE06, DD-r²SCAN, HISS and r²SCAN"}, "the_electron's_capture_is": {"inverted": "HSE06, DD-r²SCAN, HISS and r²SCAN"}, "the_hole's_capture_is": {"not inverted": "HSE06, HISS and r²SCAN", "inverted": "DD-r²SCAN"}, "range_of_λ_among_the_hybrids_as_percent_of_its_mean": 18}, "atoms_in_HSE06": {"orbital_that_takes_the_carrier": "By Löwdin's projections at x = 0.5 and one k-point, which can make like atoms differ, it has 62% on O3 (mostly p), 16% on O10 (mostly p) and 5% on O5 (mostly p), and 3% on the half of the atoms that is furthest from the defect.", "bonds_and_near_distances_that_change_most_Å_from_+1_to_0": ["O3–O10 2.41 → 2.80", "O3–Ga2 2.099 → 1.902", "O3–Ga1 1.914 → 1.809", "O3–Mg1 1.998 → 1.902", "Ga2–O11 1.961 → 2.056", "Ga3–O10 2.014 → 1.949", "Ga2–O13 2.037 → 2.088"], "columns": "atom | place at x = 0, in Å from the defect's middle | move to x = 1, in Å | moments at x = 0 and 1, in μB | Bader charges likewise", "nearest_atoms": ["Mg1 | -1.61 -0.77 -0.20 | 0.09 -0.08 0.01 | 0.01 0.00 | 1.75 1.74", "Ca1 | 1.61 0.77 0.20 | 0.00 -0.01 0.00 | 0.00 0.00 | 1.58 1.58", "O1 | -1.75 -0.75 -2.06 | -0.04 0.01 0.00 | 0.01 0.00 | -1.44 -1.44", "O2 | -2.88 -0.72 1.19 | 0.03 0.00 -0.01 | 0.00 0.00 | -1.42 -1.42", "O3 | -0.41 -2.32 0.18 | 0.08 0.01 -0.13 | 0.71 0.00 | -0.92 -1.43", "O4 | -0.64 0.82 0.75 | 0.01 0.01 0.01 | 0.00 0.00 | -0.77 -0.76", "O5 | 1.91 -1.06 -0.91 | 0.13 0.02 -0.01 | 0.03 0.00 | -1.36 -1.37", "O6 | 2.00 2.58 -0.92 | 0.00 -0.01 0.00 | 0.00 0.00 | -1.37 -1.37", "O7 | 3.62 0.76 1.15 | 0.00 0.01 0.00 | 0.00 0.00 | -1.36 -1.36", "O8 | 1.48 -0.92 1.79 | -0.03 0.01 0.01 | 0.00 0.00 | -1.35 -1.35", "O9 | 1.45 2.45 1.80 | 0.01 0.00 0.00 | 0.00 0.00 | -1.35 -1.35", "Ga1 | -1.43 -3.88 -0.25 | 0.10 0.09 0.01 | 0.01 0.00 | 1.97 1.96", "Ga2 | 1.68 -2.37 0.39 | -0.13 0.01 -0.05 | 0.00 0.00 | 2.05 2.05", "O10 | -0.92 -2.27 2.54 | -0.05 0.00 0.24 | 0.18 0.00 | -1.23 -1.33", "Ga3 | -2.93 -2.24 2.47 | 0.04 -0.01 0.00 | 0.00 0.00 | 2.05 2.05", "O11 | 3.52 -2.33 1.07 | -0.05 0.00 0.01 | 0.00 0.00 | -1.35 -1.34", "O12 | 4.36 -2.27 -2.01 | 0.02 -0.01 -0.02 | 0.00 0.00 | -1.33 -1.33", "O13 | 1.41 -3.83 1.78 | -0.02 -0.01 0.01 | 0.00 0.00 | -1.34 -1.35"]}, "curves_in_HSE06": {"columns": "x | Q in u½Å | the cell's energy in eV above its own minimum, of Ca_Ga–Mg_Ga(+1) | of Ca_Ga–Mg_Ga(0). Brackets mark a point that the curve leaves out, as one charge's electrons are changing their state there or before it, and a dash one that wasn't obtained.", "points": ["-1.56 | -4.04 | 2.629 | (7.020)", "-1.18 | -3.06 | 1.423 | (5.338)", "-0.80 | -2.06 | 0.616 | 3.673", "-0.41 | -1.05 | 0.154 | 2.256", "0.00 | 0.00 | 0.000 | 1.142", "0.25 | 0.65 | 0.055 | 0.646", "0.50 | 1.29 | 0.208 | 0.290", "0.75 | 1.94 | 0.431 | 0.073", "1.00 | 2.58 | (0.644) | 0.000", "1.35 | 3.48 | (0.862) | 0.146", "1.70 | 4.39 | – | 0.611", "2.05 | 5.30 | – | 1.415", "2.40 | 6.21 | – | 2.620"]}, "host_crystal": {"primitive_cell_Å": ["0.0000 3.0398 0.0000", "-1.3888 0.0000 5.6410", "6.1283 -1.5199 0.0022"], "supercell_matrix": [[-2, -2, -1], [-4, 1, 0], [1, -1, -2]], "nearest_image_Å": 12.6, "means_over_directions_in_r²SCAN": {"optical_permittivity": 3.78, "static_permittivity": 11.0, "mean_longitudinal_optical_phonon_meV": 80}, "masses_of_one_band_and_valley_in_HSE06": {"electron": {"density_of_states": 0.27, "harmonic_mean": 0.27}, "hole": {"density_of_states": 3.7, "harmonic_mean": 3.6}}}, "notes_on_the_results": {"notes_with_values_in_HSE06_unless_they_name_another_method": ["The search for starts, in HSE06 or r²SCAN, met a state a little under its own lowest Ca_Ga–Mg_Ga(+1), at this charge or another, in which the host had rearranged further or another defect had formed. That state wasn't taken as a start.", "In r²SCAN the search's lowest Ca_Ga–Mg_Ga(+1) had a net spin of 3 μB, but that method's values here are at HSE06's spin.", "In r²SCAN the search's lowest Ca_Ga–Mg_Ga(0) had a net spin of 2 μB, but that method's values here are at HSE06's spin.", "In DD-r²SCAN the carrier changes its orbital on the defect between the minima. The curves keep to one orbital, so barriers beyond that change are less sure."]}, "run_times": ["HSE06 relaxation and search for lower electronic states in our DFT code, 3 runs (170 atoms): 22 to 28 s each on one H100.", "HSE06 in our DFT code: both charges' relaxations, the points of both curves, and the searches for lower electronic states (170 atoms): 195 s on one H100.", "HSE06 relaxation of the perfect supercell, and band edges in the primitive cell, in our DFT code (170 atoms): 19 s on one H200.", "HSE06 electron–phonon couplings with the band edges in our DFT code (170 atoms): 201 s on one H100.", "DD-r²SCAN in our DFT code: both charges' relaxations, the points of both curves, and the searches for lower electronic states (170 atoms): 273 s on one H100.", "DD-r²SCAN relaxation of the perfect supercell, and band edges in the primitive cell, in our DFT code (170 atoms): 17 s on one H200.", "HISS in our DFT code: both charges' relaxations, the points of both curves, and the searches for lower electronic states (170 atoms): 277 s on one H100.", "HISS relaxation of the perfect supercell, and band edges in the primitive cell, in our DFT code (170 atoms): 51 s on one H200.", "r²SCAN in our DFT code: both charges' relaxations, the points of both curves, and the searches for lower electronic states (170 atoms): 923 s on 32 vCPUs (Intel Xeon 6975P-C).", "r²SCAN relaxation of the perfect supercell, and band edges in the primitive cell, in our DFT code (170 atoms): 20 s on 32 vCPUs (AMD EPYC)."]}